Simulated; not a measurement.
{"formula": "Mg2Pd9Bi", "space_group": "P4/mmm", "property": "relaxed structure and formation energy", "method": {"name": "r²SCAN", "program": "dft", "known_error": "On alloys and other crystals with few anions or none in our tests, it missed measured formation enthalpies by 0.05 eV per atom and volumes by 1.5% on average. Its competing phases and elements may have used any of our builds. Put on one zero, their energies agreed within 0.13 meV per atom in nine of ten, but about one magnetic run in fifty ended in another state."}, "notes": ["A learned potential took the relaxation's first steps, and DFT finished it. No distortion of lower symmetry was looked for, except any that an order of spins or orbitals brings, so the crystal may be unstable against one.", "The values with spin–orbit coupling rest on a further run, with no atom moved. All the others leave it out. In our tests on four compounds of Pb, formation energies lay 0.12 eV per atom below measured enthalpies on average without the coupling, and 0.03 below with it.", "The hull is built from a list of measured and predicted phases of these elements, in the same method. Most of those were relaxed by a learned potential and then loosely by DFT, which in a few left the potential's cell as it was.", "In our tests the cohesive energies of 22 transition metals missed by 0.4 eV per atom on average, and a compound carries its elements' errors in proportion.", "Without spin–orbit coupling, which lowers free atoms of Tl, Pb, Bi and Po, the cohesive energy is too high.", "The states at the Fermi level are averaged over about 0.1 eV.", "A label such as Pd1 counts that element's sites, in the structure's order.", "The formation energy is relative to hcp Mg, fcc Pd (ferromagnetic in r²SCAN, unlike the real metal; the moments lower that metal by about 10 meV per Pd atom) and rhombohedral Bi.", "Our list of phases has no other structure of this formula, so none was compared."], "values": {"formation_energy_eV_per_atom": -0.396, "energy_above_hull_meV_per_atom": 11, "cohesive_energy_eV_per_atom": 3.95, "band_gap_eV": 0.0, "states_at_fermi_level_per_eV_per_atom": 0.81, "unenhanced_sommerfeld_coefficient_mJ_per_K2_per_mol_of_atoms": 1.9, "density_g_per_cm3": 10.6, "volume_Å3_per_atom": 15.86, "magnetic_order": "none", "formation_energy_with_spin_orbit_eV_per_atom": -0.375, "band_gap_with_spin_orbit_eV": 0.0, "states_at_fermi_level_with_spin_orbit_per_eV_per_atom": 0.81, "dimensions_of_bonding": 3, "is_polar": false, "nearest_neighbours_Å": {"Mg–Pd": 2.76, "Pd–Pd": 2.78, "Pd–Bi": 2.82}, "neighbours": {"Mg": "12 Pd (4 at 2.76, 4 at 2.80 and 4 at 2.82 Å) [cuboctahedron]", "Pd1": "4 Bi at 2.82 Å and 8 Pd at 2.90 Å [cuboctahedron]", "Pd2": "4 Mg at 2.76 Å and 8 Pd (4 at 2.78 and 4 at 2.82 Å) [cuboctahedron]", "Pd3": "8 Pd at 2.78 Å and 4 Mg at 2.82 Å [cuboctahedron]", "Pd4": "8 Pd (2 at 2.78, 4 at 2.82 and 2 at 2.90 Å), 2 Mg at 2.80 Å and 2 Bi at 2.90 Å [cuboctahedron]", "Bi": "12 Pd (4 at 2.82 and 8 at 2.90 Å) [cuboctahedron]"}, "shortest_distances_of_other_pairs_Å": {"Mg–Mg": 3.81, "Bi–Bi": 3.99}, "lowest_mixture_of_other_formulas": [{"formula": "MgPd6Bi", "space_group": "P4/mmm", "share_of_atoms": 0.667, "formation_energy_eV_per_atom": -0.375, "structure_is_from": "Alexandria"}, {"formula": "MgPd3", "space_group": "I4/mmm", "share_of_atoms": 0.333, "formation_energy_eV_per_atom": -0.471, "structure_is_from": "the Materials Project"}], "energy_above_that_mixture_meV_per_atom": 11}, "structure": {"cell": {"a": 3.993, "c": 11.938}, "sites": [["Mg", "2g", 0, 0, 0.3403], ["Pd", "1c", 0.5, 0.5, 0], ["Pd", "2e", 0, 0.5, 0.5], ["Pd", "2h", 0.5, 0.5, 0.3379], ["Pd", "4i", 0, 0.5, 0.1764], ["Bi", "1a", 0, 0, 0]], "relaxed_in": "r²SCAN", "before_relaxation": {"source": "a calculated one from the Alexandria database", "space_group": "P4/mmm", "cell": {"a": 4.019, "c": 12.1}, "sites": [["Mg", "2g", 0, 0, 0.34], ["Pd", "1c", 0.5, 0.5, 0], ["Pd", "2e", 0, 0.5, 0.5], ["Pd", "2h", 0.5, 0.5, 0.3372], ["Pd", "4i", 0, 0.5, 0.1764], ["Bi", "1a", 0, 0, 0]]}}, "notes_on_the_results": {"notes": ["The relaxed crystal is itself among the listed phases, one from Alexandria.", "No lower state came from starting with parallel or opposed spins."]}, "run_times": {"relaxation_and_ground_state": ["The learned potential PET-MAD, first guess at the structure, which DFT may not use (12 atoms): 12 s on 4 vCPUs (Intel Xeon).", "r²SCAN single point, 10 runs (12 atoms): from 11 s (50 k-points, spin-polarised) to 41 s (243 k-points, spin-polarised, light settings) on 4 vCPUs, summing to 3.9 min.", "r²SCAN single point, 2 runs (12 atoms, 243 k-points, spin-polarised, light settings): 16 s each on 16 vCPUs (AMD EPYC).", "r²SCAN relaxation (12 atoms, 196 k-points, 5 steps): 9 s on 16 vCPUs (AMD EPYC).", "r²SCAN single point with band energies (12 atoms, 256 k-points, bands at 126 k-points): 10 s on 16 vCPUs (AMD EPYC).", "r²SCAN single point with density of states (12 atoms, 150 k-points, 1,200-point k-mesh for the density of states): 10 s on 16 vCPUs (AMD EPYC).", "r²SCAN+SOC single point with density of states (12 atoms, 150 k-points, 1,200-point k-mesh for the density of states): 27 s on 16 vCPUs (AMD EPYC).", "Together these used 40 vCPU-minutes."]}}